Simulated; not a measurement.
{"film": "amorphous Ga–Sn oxide (Ga:Sn = 1:1)", "defect": "one added H", "series": "Added H atoms in amorphous Ga–Sn oxide (Ga:Sn = 1:1), from site to site", "method": "Plane-wave PAW DFT in our DFT code, at the one k-point (¼, ¼, ¼) and at the film's own fixed lattice. r²SCAN found the structures, with the middle of a smooth cutoff at 330 eV in the searches and then at 540 eV. HSE06, DD-PBE0 and HISS are single points at those structures, at 510 eV. DD-PBE0 has 1/ε∞ = 0.279 of exact exchange, by the film's calculated ε∞, and HISS is a double range-separated hybrid. An even number of electrons was relaxed without spin, and then tested for a lower magnetic state in r²SCAN, but in the hybrids only at saddles with a narrow gap. \"HSE06, relaxed\" is no single point, but has each structure converged again in HSE06. At each charge DFT relaxed starting structures about the site, and for a full shell that stayed there a learned potential proposed more. The lowest form at the site was taken, which needn't be the lowest in the cell. Where hops were searched, it then settled, step by step, into any lower minimum that it reaches with its electrons kept, either over less than 0.2 eV or, if that minimum is no hop away, by a way no higher than its lowest hop. Values are for the settled form unless they say otherwise. H was searched throughout one sphere, of radius 3.5 Å about an O, so its forms lie at different places. At +1 it's a hydroxyl. At −1 it was searched as H⁻ on metal, and separately as a hydroxyl beside two electrons that metals trap within 4.2 Å of the H, and a level takes the lower of those in each method unless it says otherwise. That second search mostly began by drawing two metals together as the O between them made way, or by making room for a lone pair on any Sn, Sb or Ge. It had no learned potential, hops or settling, so how fast its form arises is unknown, and charge 0 wasn't started from it. A formation energy has the Fermi level at the conduction edge, counts O from ½O₂ and H from ½H₂ at rest, and has Kumagai and Oba's correction for a charge's images. A level (q/q′) is the Fermi level at which those charges tie. Levels are counted from the same method's conduction edge in the perfect cell, with its atoms at rest, so a negative one is in the gap and a positive one in the band. That edge is at Γ, from a 2×2×2 mesh. Electrons that spread over more than a quarter of the atoms are the band's, and give no value. Atoms' shares and charges, lengths and harmonic wavenumbers are r²SCAN's. A free energy adds the ideal gas and three modes for each atom that comes or goes, and no other change in the film's vibrations or edges. To see whether the glass itself had relaxed, each full shell's form was undone, with any missing O put back in the best of up to 25 holes. A form one hop away wasn't, and may include such a gain. It's the end of one of the lowest few hops, and others may end lower. A metal counts as bonded to O and to H within 2.35 and 2.2 Å for Ga and 2.6 and 2.35 Å for Sn. A bond to O is broken or made if it passes that by 0.15 Å on both sides. Coordinates are in Å from the O, the vacant site, the H or the middle of two H.", "film's_making": "The film is modelled by 6 cubic and periodic cells of 154 atoms, with no surface and no hydrogen of their own. They're fully oxidised (Ga at +3, Sn at +4), so no cation dopes them, and they have no carriers. A learned potential cooled each from a melt, at 30 K/ps from 1,900 to 700 K, at no pressure. Its cations began mixed at random, and cells so small can't show whether they would separate. r²SCAN relaxed the cells to zero pressure, though a cube keeps a shear stress, mostly of 1 to 2 GPa, and aged them: it put a vacancy (neutral, and +2) or a proton at each O, or a hydride beside each metal atom, relaxed, undid that and relaxed again, and kept forms that were over 0.04 eV lower with no O–O or metal–metal bond. A wider search can still find lower ones. A sputtered or ALD film isn't made so, and its structure may differ.", "known_errors": "A random sample of defects was repeated, across some tens of amorphous oxides of In or Sn with various other cations. At the same structures, 34 r²SCAN levels differed in VASP by 0.03 eV, and 70 formation energies by 0.05 (root mean squares; 2 and 4% of the gap). From each method's conduction edge, 136 levels lay on average 0.53 eV higher in r²SCAN than in the RPA with G₀W₀'s edge, and 0.38 higher in HSE06 (20 and 14% of G₀W₀'s gap). DD-PBE0's and HISS's differed from the RPA's by 2 and 4% of it (root mean squares), though their gaps are 19 and 23% wider. None of those was a one-electron level, or that of a hydroxyl's own search. At 16 sites in ten oxides with other cations than In, Ga and Zn, about 50% more starts were added to r²SCAN's search for a hydroxyl at −1. Fourteen kept their energy within 0.05 eV. One came out 0.09 eV higher, and one 0.74 lower, which lowers its level by about a third of r²SCAN's gap. The following tests are of the same methods in amorphous In–Ga–Zn oxides. At 34 sites r²SCAN's search was repeated with twice the effort and another seed. Of their 60 forms, 49 kept their energy within 0.05 eV. Seven came out lower, by up to 0.4 eV (about 30% of r²SCAN's gap), and four higher, by up to 0.75. Forms in five compositions were relaxed again in cells eight times as large, in r²SCAN at the lower cutoff and with no new search. Some bare vacancies then gave their electrons to the band, and fell by 0.4 to 1.5 eV (30% of r²SCAN's gap or more), so the small cell can hold forms that a film wouldn't. They were all three neutral ones whose filled level lay within 0.3 eV of the conduction edge, three of 13 from there to 0.7, and seven of nine at +1 within 0.6, but none of 13 deeper forms. With electrons kept at the defect, 39 levels moved by 0.05 eV (root mean square; 4% of that gap), and 81 formation energies by 0.06, but 20 others, in which more than five atoms move over 0.5 Å, by 0.18 (15%). Those tests were made before the hydroxyl was searched at −1. With about twice the starts its energy stayed within 0.05 eV at 17 of 24 sites, fell at six, by up to 0.3 eV (about 25% of r²SCAN's gap), and rose at one, by 0.4. A site then also starts from the whole cell's other minima, which lowered about one in eight, by a median of 0.3 eV and up to 1.2. Others may be missed by as much. In cells eight times as large, 20 forms with two electrons trapped beside one H were relaxed again too. Five of the nine whose filled level lay over r²SCAN's conduction edge or within 0.3 eV of it gave them to the band, but none of 11 deeper ones. With their electrons kept, their levels moved by 0.05 eV (root mean square; 3% of r²SCAN's gap). With the hydroxyl, 13 r²SCAN levels differed in VASP by 0.02 eV (2% of the gap), and 11 lay on average 0.57 eV over the RPA's, HSE06's 0.36 over, DD-PBE0's 0.04 under and HISS's 0.06 over (19, 12, 1 and 2% of G₀W₀'s gap). The correction for images puts its whole charge at the H, which by a model of two point charges lowers its level by about 0.02 eV.", "lab_check": "Nothing that this method gives for defects in this film has been checked against measurements. Against six measured amorphous oxides with Sn or Mg, HSE06's gaps were on average 31% too narrow, and HISS's and DD-PBE0's 12 and 15% off (root mean squares). What follows is of the same method in oxides of In, Ga and Zn alone. We found no measured thermodynamic level or formation energy of this defect in an amorphous film, so those and their trends with composition are unchecked. r²SCAN and HSE06 make H a shallow donor in crystalline ZnO, In₂O₃ and β-Ga₂O₃, as H or muonium is observed to be, while DD-PBE0 and HISS put its (+1/−1) level 0.3 eV under β-Ga₂O₃'s conduction edge. In dense amorphous InGaZnO₄ each method makes the lowest H⁺ stabler than the lowest H⁻ up to the conduction edge, in all eight cells, and in HSE06 no neutral atom was stable at any of 58 sites, as measured carriers and muons imply. A hydroxyl beside two trapped electrons, which was searched after that check, is stabler than the cell's lowest H⁺ at the edge in one of them in DD-PBE0 and HISS, and in none in r²SCAN or HSE06. With no bar set, H⁻'s filled level there (at the 50 or so sites where it stood out from the valence band) was on average 27% shallower in HSE06 than a measured state that grows with H but may be OH's, and 3 to 6% deeper in HISS and DD-PBE0. Five of hydrogen's harmonic wavenumbers in crystalline ZnO and In₂O₃ were 5.3% from measured ones in r²SCAN (root mean square, with the stretches' anharmonicity taken out), which just misses our bar of 5%. HSE06's gap of amorphous InGaZnO₄ is 21% under measured ones, and DD-PBE0's and HISS's are 8 to 9% over.", "cell": {"atoms": "Ga28 Sn28 O98", "side_Å": 12.33, "film's_density_g/cm³": 5.95}, "site": "cell 4, site 135, an O that was chosen at random, apart from its cell's others", "cell's_gap_eV": {"r²SCAN": 1.5, "HSE06": 2.56, "DD-PBE0": 3.56, "HISS": 3.58, "HSE06, relaxed": 2.64}, "calculated_static_permittivity_in_the_correction": 12.2, "charges": [{"charge": "+1", "starting_structures": "59, of which 10 went to another place or bonding", "hydrogen_is": "a hydroxyl", "hydrogen": [{"nearest_O_Å": 0.98, "next_O_Å": 1.96, "between_those_O_Å": 2.93, "nearest_O's_metals": "Ga at 2.11 Å (6 O), Sn at 2.11 Å (6 O), Ga at 2.11 Å (6 O)", "Bader_charge_e": 0.61}], "from_the_chosen_site_Å": 2.98, "film's_change": {"furthest_move": "Ga by 0.29 Å", "bonds_broken": "1 Ga–O"}, "atoms_within_3.5_Å_xyz": "H 0.00 0.00 0.00; O 0.46 0.57 -0.65; O -1.21 -1.15 1.02; O 1.41 -0.91 1.31; Ga 2.21 0.63 0.53; O -1.79 0.22 -1.63; Sn 0.19 -0.57 -2.40; O 0.54 -2.16 -1.14; Ga -0.95 1.98 -1.32; O -1.83 1.90 0.42; Sn -2.74 -0.08 0.31; Sn 0.17 -1.00 2.82; O 1.48 2.30 1.22; Sn -0.40 -2.96 0.47; O -0.39 0.96 3.13; O 3.16 -0.77 -0.56; Ga 2.42 -2.42 -0.19; O 2.74 1.87 -0.87; O 0.22 1.50 -3.15", "H's_wavenumbers_cm⁻¹": [3448, 1089, 931], "formation_energy_eV": {"r²SCAN": -0.74, "HSE06": -0.62, "DD-PBE0": -0.23, "HISS": -0.34, "HSE06, relaxed": -0.48}, "of_which_the_images'_correction_in_r²SCAN_eV": 0.11, "to_add_for_a_free_energy_eV": {"for its H, against 0.05 bar of H₂": {"100 °C": 0.46}}}, {"charge": "0", "searched_without": "any start from the hydroxyl beside trapped electrons, which with one electron may be a form too, and the lowest", "starting_structures": "2, of which 1 trapped their charge elsewhere in the film and 1 gave electrons to the conduction band", "no_form": "r²SCAN found none here, and the hybrids weren't tried."}, {"charge": "−1", "searched_as": "H⁻ on metal", "starting_structures": "45, of which 7 went to another place or bonding and 18 gave electrons to the conduction band", "hydrogen_is": "H on metal", "hydrogen": [{"nearest_O_Å": 2.503, "its_metals": "Sn at 1.72 Å (4 O)", "Bader_charge_e": -0.33}], "from_the_chosen_site_Å": 5.91, "film's_change": {"furthest_move": "Sn by 1.27 Å", "move_over_0.5_Å": "1 Sn", "bonds_broken": "1 Ga–O and 3 Sn–O", "bonds_made": "1 Sn–O"}, "atoms_within_3.5_Å_xyz": "H 0.00 0.00 0.00; Sn 1.33 -0.73 -0.80; O 1.77 0.95 1.49; O -0.06 -1.57 -2.13; O 1.75 0.96 -1.90; O -0.54 -2.67 0.40; O -0.65 2.14 -1.70; O 2.11 -1.70 0.85; Ga -1.50 -2.26 -1.16; O 0.06 -0.86 2.87; Ga 1.13 2.66 -1.08; O -2.83 1.62 0.35; Sn -1.34 -2.10 2.18; Ga -3.35 -0.09 -0.04; Sn 2.09 -0.66 2.57; O -2.88 -1.55 0.93; O -2.92 -1.02 -1.60", "H's_wavenumbers_cm⁻¹": [1841, 729, 688], "highest_filled_Kohn–Sham_level_with_over_8%_on_H,_where_near_or_over_the_valence_edge_eV": {"HSE06": -2.22, "DD-PBE0": -3.18, "HISS": -3.11, "HSE06, relaxed": -2.32}, "formation_energy_eV": {"r²SCAN": 0.91, "HSE06": 0.7, "DD-PBE0": 0.26, "HISS": 0.24, "HSE06, relaxed": 0.67}, "of_which_the_images'_correction_in_r²SCAN_eV": 0.11, "a_lower_form_one_hop_away": {"hop": "from H on metal to a hydroxyl", "barrier_in_r²SCAN_eV": 0.42, "formation_energy_eV": {"r²SCAN": 0.32, "HSE06": 0.03, "DD-PBE0": -0.38, "HISS": -0.33, "HSE06, relaxed": -0.04}}, "to_add_for_a_free_energy_eV": {"for its H, against 0.05 bar of H₂": {"100 °C": 0.32, "250 °C": 0.44}}}, {"charge": "−1", "searched_as": "a hydroxyl beside two trapped electrons", "starting_structures": "113, of which 19 went to another place or bonding, 54 gave electrons to the conduction band and 6 trapped their charge elsewhere in the film", "hydrogen_is": "a hydroxyl", "hydrogen": [{"nearest_O_Å": 0.974, "next_O_Å": 2.32, "between_those_O_Å": 2.77, "nearest_O's_metals": "Ga at 1.97 Å (5 O), Ga at 1.97 Å (5 O), Ga at 2.29 Å (6 O)", "Bader_charge_e": 0.6}], "trapped_electrons": {"of_the_highest_filled_level": "Sn with 4 O has 31% (and gains 0.89 e)"}, "from_the_chosen_site_Å": 2.82, "film's_change": {"furthest_move": "Sn by 1.28 Å", "move_over_0.5_Å": "1 Sn and 1 O", "bonds_broken": "1 Ga–O and 3 Sn–O", "bonds_made": "1 Sn–O"}, "atoms_within_3.5_Å_xyz": "H 0.00 0.00 0.00; O 0.47 0.11 -0.85; O 0.70 1.72 1.38; Ga 1.08 -1.75 -1.08; Ga 1.44 1.77 -0.47; O 1.19 -1.96 0.80; O -1.57 -1.42 1.51; O -1.68 -1.53 -1.29; Ga -1.26 -0.05 -2.34; O -1.75 1.60 -1.50; Ga -0.13 -2.67 1.84; O 3.04 0.68 0.99; Ga -0.68 2.48 2.30; O 0.10 -1.46 -3.12; Ga -2.89 1.88 -0.17; Sn -3.08 -1.66 0.06", "H's_wavenumbers_cm⁻¹": [3622, 1057, 756], "trapped_electrons'_Kohn–Sham_level_eV": {"r²SCAN": 0.28, "HSE06": -0.11, "DD-PBE0": -0.91, "HISS": -0.45, "HSE06, relaxed": -0.51}, "formation_energy_eV": {"r²SCAN": 0.89, "HSE06": 0.66, "DD-PBE0": 0.27, "HISS": 0.41, "HSE06, relaxed": 0.58}, "of_which_the_images'_correction_in_r²SCAN_eV": 0.06, "to_add_for_a_free_energy_eV": {"for its H, against 0.05 bar of H₂": {"100 °C": 0.45}}, "relaxed_at_+1,_in_r²SCAN_at_the_lower_cutoff": {"over_the_form_given_at_+1_eV": 0.05, "film's_furthest_atom_from_its_first_place_Å": 0.24}}], "level_(+1/−1)_from_the_conduction_edge_eV": {"r²SCAN": 0.82, "HSE06": 0.64, "DD-PBE0": 0.24, "HISS": 0.29, "HSE06, relaxed": 0.53}, "that_level_with_each_form_at_−1_eV": {"searched as H⁻ on metal": {"r²SCAN": 0.82, "HSE06": 0.66, "DD-PBE0": 0.24, "HISS": 0.29, "HSE06, relaxed": 0.57}, "searched as a hydroxyl beside two trapped electrons": {"r²SCAN": 0.82, "HSE06": 0.64, "DD-PBE0": 0.25, "HISS": 0.37, "HSE06, relaxed": 0.53}}, "that_level_with_the_lower_forms_one_hop_away_eV": {"r²SCAN": 0.53, "HSE06": 0.33, "DD-PBE0": -0.08, "HISS": 0.01, "HSE06, relaxed": 0.22}, "stable_charge_at_the_conduction_edge,_before_any_hop": {"r²SCAN": "+1", "HSE06": "+1", "DD-PBE0": "+1", "HISS": "+1", "HSE06, relaxed": "+1"}, "those_methods_agree_on_it": true, "repeats": [{"method": "Exact exchange with RPA correlation in our DFT code, on r²SCAN's orbitals, with a screening cutoff of 200 eV and at the same k-point and structures. The program warns of so coarse a mesh, but in one InGaZnO₄ cell a 2×2×2 one moved a level and two barriers by under 0.01 eV (about 1% of a barrier). The gap and the edge are G₀W₀'s, on r²SCAN, with a 2×2×2 mesh and a screening cutoff of 100 eV, and the images' correction is r²SCAN's.", "cell's_gap_eV": 2.98, "level_(+1/−1)_with_the_first_form_at_−1,_from_the_conduction_edge_eV": 0.15}], "notes": ["In the first form at −1, it settled outside the places or the bonding that were searched, and the values are for where it went.", "In DD-PBE0, the other charge is the stable one after that hop.", "In the second form at −1, in r²SCAN and HSE06, the highest filled level lies over the conduction edge or within 0.3 eV of it, so in a larger cell the band may take its electrons.", "In the second form at −1, a start whose charge was trapped further off, and so doesn't count as this defect's, lay 0.3 eV lower in the search."], "note_on_the_runs": "A run of rough relaxations has up to four, with the time of all and the steps of the longest.", "run_times": ["rough r²SCAN relaxations of a search, in our DFT code, 64 runs (154 to 155 atoms): 117 to 1,929 s each on 4 vCPUs (AMD EPYC, Intel Xeon).", "relaxations with a learned potential, and not DFT, 2 runs (155 atoms): 3 to 4 s each on one shared H100.", "r²SCAN relaxation and single point, in our DFT code, 4 runs (154 to 155 atoms): 130 to 376 s each on 8 vCPUs (AMD EPYC, Intel Xeon).", "single points in HSE06, DD-PBE0, HISS, with the search for lower states, in our DFT code, 3 runs (155 atoms): 38 to 47 s each on one H100.", "HSE06 relaxation and single point, in our DFT code, 3 runs (155 atoms): 21 to 39 s each on one H100.", "r²SCAN force constants by finite differences, in our DFT code, 3 runs (155 atoms): 322 to 629 s each on 8 vCPUs (Intel Xeon).", "the molecule H₂ in each method, in our DFT code (2 atoms): 52 s on one H200.", "single point with r²SCAN, then GW, in our DFT code (154 atoms): 40 s on one H100.", "single point with r²SCAN, then the RPA, in our DFT code, 2 runs (155 atoms): 74 to 75 s each on one H100.", "single points in HSE06, DD-PBE0, HISS, with the search for lower states, in our DFT code (154 atoms): 551 s on 16 vCPUs (AMD EPYC).", "HSE06 relaxation and single point, in our DFT code (154 atoms): 481 s on 16 vCPUs (AMD EPYC).", "single points in r²SCAN, HSE06, DD-PBE0, HISS, with the search for lower states, in our DFT code (154 atoms): 2,150 s on 32 vCPUs (AMD EPYC).", "single points in HSE06, with the search for lower states, in our DFT code (154 atoms): 37 s on one H100."]}